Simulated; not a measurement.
{"formula": "ZnO", "space_group": "P6_3mc", "property": "a dopant's or impurity's charge states, levels and formation energy", "of": {"defect": "interstitial Cl"}, "series": ["Guests between the atoms in ZnO (P6_3mc)", "Cl between the atoms in different crystals"], "results": {"r²SCAN": {"method": {"name": "r²SCAN supercell at one k-point, searched from several starting structures in PBEsol, with more supplied afterwards, corrected for its size, and set against HSE06's band edges, with the energies of the states that are stable or nearly so from a larger supercell of 140 atoms", "program": "VASP 6.6.1 for the supercells and the alignment of the band edges, and our DFT code for the host's permittivities, gap in HSE06 and competing phases, with our own scripts for the search, the relaxations and the size correction", "known_error": "As it's run here, against 10 measured levels of interstitials (all in Si or Ge), this method was 0.08 eV off on average, or 7% of the gap (18% at worst), where guessing mid-gap is 27% off. Any that it didn't find in the gap (2) count as at its edge. That passed our mark. The tests of the method as it's run here weren't blind: the calculation, and our rules for which values count, were refined after results on those cases had been seen, though nothing was fitted to them. Formation energies were checked only for 8 interstitial 3d metals in Si, and were 0.43 eV (16%) from measured ones on average, and mostly too low.", "formation_energies": "They are VASP's, all lowered by 0.19 eV, which is our DFT code's difference from it on single points at a charge of +1, each with its own elements. That is because VASP's PAW files here are lighter."}, "values": {"host_band_gap_in_HSE06_eV": 2.54, "stable_charges": [1, -1], "further_charges_may_be_stable": true, "transition_levels": [{"charges": "+1/-1", "above_valence_band_eV": 1.95, "below_conduction_band_eV": 0.59}], "formation_energy_with_fermi_level_at_valence_band_top_eV": {"+1": 2.48, "0": 4.54, "-1": 6.39}, "formation_energy_with_fermi_level_in_mid_gap_eV": 3.76, "growth_for_these_energies": {"favours_the_defect": "most", "chemical_potentials_from_elements_at_0_K_eV": {"Cl": -1.2}, "in_equilibrium_with": ["Cl₂ gas at 1000 K and 1 bar"]}}, "bader_charges": {"method": "Bader's partition of r²SCAN's density in our DFT code, on VASP's structures and spins, in units of e. They are usually much smaller than formal charges.", "by_the_cell's_charge": {"+1": {"guest": -0.64, "nearest_neighbours": [{"element": "Zn", "count": 4, "mean_charge": 1.28, "in_the_perfect_crystal": 1.29}]}, "−1": {"guest": -0.67, "nearest_neighbours": [{"element": "Zn", "count": 4, "mean_charge": 1.26, "in_the_perfect_crystal": 1.29}, {"element": "O", "count": 1, "mean_charge": -1.28, "in_the_perfect_crystal": -1.29}]}}}, "second_code": {"method": "Our DFT code repeated the stable states in r²SCAN as single points on VASP's structures and spins, with its own PAW files and its own energies of the elements. It then searched each for a lower electronic state, with the spin free and the atoms held. The structures, the band edges, any change in a larger supercell and any hydrogen-like estimate are taken from the first calculation, so those aren't checked.", "levels_above_valence_band": {"(+1/−1)": {"VASP_eV": 1.95, "dft_eV": 1.99, "difference_as_percent_of_the_gap": 1.3}}, "formation_energy_from_the_elements_in_mid_gap": {"VASP_eV": 2.75, "dft_eV": 2.56, "difference_as_percent": -6.9}, "search_by_charge": {"+1": "It found no state more than 0.05 eV lower.", "−1": "It found no state more than 0.05 eV lower."}}}, "HSE06": {"method": {"name": "HSE06 supercell at one k-point, with the atoms relaxed from where r²SCAN left them after a search in PBEsol, and from the structures that were supplied afterwards, and corrected for its size, with r²SCAN's changes of energy in a larger supercell of 140 atoms", "program": "Our DFT code, after the semilocal runs in VASP 6.6.1, with our own scripts for the search, the relaxations and the size correction", "known_error": "As it's run here, against 9 measured levels of interstitials (all in Si or Ge), this method was 0.13 eV off on average, or 12% of the gap (28% at worst), where guessing mid-gap is 26% off. Any that it didn't find in the gap (2) count as at its edge. That missed our pass mark, since it lacked over a fifth of the levels. It gave no value for 1 more. The tests of the method as it's run here weren't blind: the calculation, and our rules for which values count, were refined after results on those cases had been seen, though nothing was fitted to them."}, "values": {"host_band_gap_eV": 2.54, "stable_charges": [1, -1], "transition_levels": [{"charges": "+1/-1", "above_valence_band_eV": 2.14, "below_conduction_band_eV": 0.41}], "further_charges_may_be_stable": true}}, "DD-RSH-CAM": {"method": {"name": "DD-RSH-CAM supercell at one k-point, with the atoms relaxed from where r²SCAN left them after a search in PBEsol, and from the structures that were supplied afterwards, and corrected for its size, with r²SCAN's changes of energy in a larger supercell of 140 atoms", "program": "Our DFT code, after the semilocal runs in VASP 6.6.1, with our own scripts for the search, the relaxations and the size correction", "known_error": "As it's run here, against 9 measured levels of interstitials (all in Si or Ge), this method was 0.23 eV off on average, or 20% of the gap (54% at worst), and mostly too high, where guessing mid-gap is 26% off. Any that it didn't find in the gap (2) count as at its edge. That missed our pass mark, since it lacked over a fifth of the levels. It gave no value for 1 more. The tests of the method as it's run here weren't blind: the calculation, and our rules for which values count, were refined after results on those cases had been seen, though nothing was fitted to them."}, "values": {"host_band_gap_eV": 3.94, "stable_charges": [1, -1], "transition_levels": [{"charges": "+1/-1", "above_valence_band_eV": 3.28, "below_conduction_band_eV": 0.66}], "further_charges_may_be_stable": true}}}, "agreement": "The functionals r²SCAN, HSE06 and DD-RSH-CAM agree that this defect can turn positive (a donor level) or negative (an acceptor level), and that it is stable at a charge of +1 and −1. A level counts here however deep it is, and needn't dope the crystal. Further charges may be stable in each. The one level that can be compared is (+1/−1): r²SCAN, HSE06 and DD-RSH-CAM put it 77%, 84% and 83% of the way up their gaps, and differ by 7% of the gap. These results aren't independent: they share the structures that were supplied, the hybrids otherwise start from r²SCAN's structures and spins, or from each other's, and try no other charge, and r²SCAN takes HSE06's band edges.", "formation_energy_from_the_elements_in_mid_gap": {"about": "The guest comes from its element at 0 K, and any atom that it replaces returns to its own, so no compound limits their chemical potentials. The Fermi level is in the middle of HSE06's gap, and each method has its own lowest charge there. The elements have r²SCAN's structures and magnetic orders in each method, but for weak moments and moves worth under 0.05 eV, and any change that r²SCAN found in a larger supercell is added in each. Unless it's noted otherwise, the r²SCAN and rev-vdW-DF2 values are VASP's, shifted by our DFT code's difference from it on single points in r²SCAN. The HSE06 value comes from the same code and supercells as its levels, with no dispersion forces. The rev-vdW-DF2 value comes from single points in VASP on r²SCAN's structures and spins, at each charge within 0.5 eV of the lowest in r²SCAN. HSE06's and rev-vdW-DF2's formation energies haven't been checked against measurements.", "r²SCAN": {"program": "VASP, shifted towards our DFT code", "charge": 1, "energy_eV": 2.56}, "HSE06": {"program": "our DFT code", "charge": 1, "energy_eV": 2.84, "by_charge_with_fermi_level_at_valence_band_top_eV": {"+1": 1.56, "−1": 5.84}}, "rev-vdW-DF2": {"program": "VASP, shifted towards our DFT code", "charge": 1, "energy_eV": 2.72}, "agreement": {"on_the_sign": "they agree", "spread_eV": 0.28, "spread_as_percent_of_the_mean_size": 10}}, "explaining_quantities": {"about": "These are for the first supercell, and the charges that came out stable, except those whose energy is only an estimate. Each functional relaxes from the last one's structure, and stops once it's predicted to gain under 8 meV more (16 in r²SCAN, after its first step), so distances may be a few hundredths of an Å off its own minimum, or still the last one's. One k-point can split bonds that should be equal, by as much as 6% for a soft centre in a narrow gap, and so a splitting of that size doesn't show a real distortion. A guest's move off its site may be false too. Orbitals are Kohn–Sham ones at the supercell's one k-point, which misses the band edges, and count from that functional's own valence-band top with no correction for the cell's charge, so they aren't transition levels. The nearest atoms needn't all be bonded.", "host_band_edges_on_r²SCAN's_structure_with_the_mean_potentials_aligned": {"r²SCAN": {"valence_band_top_eV": 0.0, "conduction_band_bottom_eV": 1.23}, "HSE06": {"valence_band_top_eV": -0.91, "conduction_band_bottom_eV": 1.63}}, "host_static_permittivity_in_r²SCAN_principal_values": [8.8, 8.8, 9.7], "r²SCAN": {"moments_and_shares": "within VASP's atomic spheres", "by_charge": {"+1": {"nearest_atoms_Å": {"Zn": [2.32, 2.33, 2.35, 2.45]}, "largest_move_of_a_host_atom_Å": 3.04, "the_cell's_moment_μB": 0, "highest_filled_orbital": {"eV": -0.09, "percent_on_the_guest": 0}, "lowest_empty_orbital": {"eV": 2.21, "percent_on_the_guest": 1}}, "-1": {"nearest_atoms_Å": {"Zn": [2.3, 2.37, 2.45, 2.47], "O": [2.76]}, "largest_move_of_a_host_atom_Å": 2.22, "the_cell's_moment_μB": 0, "highest_filled_orbital": {"eV": 0.5, "percent_on_the_guest": 1}, "lowest_empty_orbital": {"eV": 2.21, "percent_on_the_guest": 1}}}}, "HSE06": {"moments_and_shares": "Hirshfeld's and Voronoi's, in our DFT code", "by_charge": {"+1": {"nearest_atoms_Å": {"Zn": [2.33, 2.33, 2.34, 2.45]}, "largest_move_of_a_host_atom_Å": 3.03, "the_cell's_moment_μB": 0, "highest_filled_orbital": {"eV": -0.03, "percent_on_the_guest": 1}, "lowest_empty_orbital": {"eV": 3.49, "percent_on_the_guest": 1}}, "-1": {"nearest_atoms_Å": {"Zn": [2.3, 2.38, 2.44, 2.46], "O": [2.74]}, "largest_move_of_a_host_atom_Å": 2.21, "the_cell's_moment_μB": 0, "highest_filled_orbital": {"eV": 0.58, "percent_on_the_guest": 2}, "lowest_empty_orbital": {"eV": 3.48, "percent_on_the_guest": 1}}}}, "DD-RSH-CAM": {"moments_and_shares": "Hirshfeld's and Voronoi's, in our DFT code", "by_charge": {"+1": {"nearest_atoms_Å": {"Zn": [2.34, 2.34, 2.34, 2.47]}, "largest_move_of_a_host_atom_Å": 3.04, "the_cell's_moment_μB": 0, "highest_filled_orbital": {"eV": 0.04, "percent_on_the_guest": 1}, "lowest_empty_orbital": {"eV": 4.9, "percent_on_the_guest": 1}}, "-1": {"nearest_atoms_Å": {"Zn": [2.18, 2.48, 2.49, 2.62, 2.62], "O": [2.49, 2.68, 2.68]}, "largest_move_of_a_host_atom_Å": 1.26, "the_cell's_moment_μB": 0, "highest_filled_orbital": {"eV": 0.95, "percent_on_the_guest": 24}, "lowest_empty_orbital": {"eV": 4.95, "percent_on_the_guest": 1}}}}}, "structure": {"host": {"relaxed_in": "r²SCAN", "relaxed_by": "our DFT code", "cell": {"a": 3.235, "c": 5.212}, "sites": [["Zn", "2b", "1/3", "2/3", 0], ["O", "2b", "1/3", "2/3", 0.3796]], "starting_structure": "a measured one from the Crystallography Open Database"}, "defect_in_r²SCAN": {"supercell_vectors_Å": [[9.706, 0.0, 0.0], [4.853, 8.406, 0.0], [0.0, 0.0, 10.423]], "the_16_nearest_atoms_from_the_guest_by_charge_Å": {"+1": [["Zn", 0.03, 2.14, 0.89], ["Zn", 1.97, -1.1, 0.59], ["Zn", -1.89, -1.08, 0.88], ["Zn", 0.04, 0.01, -2.45], ["O", 2.02, -0.42, 2.36], ["O", -1.64, -0.94, -2.54], ["O", 0.03, 1.94, -2.53], ["O", -3.23, 0.05, 0.09], ["O", -1.6, 2.82, 0.14], ["O", -1.63, -2.82, 0.11], ["O", 1.65, 2.83, 0.11], ["O", 1.7, -0.94, -2.66], ["O", 1.64, -2.86, 0.02], ["O", 3.35, 0.08, -0.03], ["O", -1.68, -0.92, 2.78], ["O", 0.01, 1.94, 2.81]], "-1": [["Zn", -1.62, -1.03, 1.27], ["Zn", 0.26, 0.03, -2.35], ["Zn", 0.4, 1.98, 1.38], ["Zn", 2.04, -0.93, 1.03], ["O", 1.73, 0.59, 2.07], ["O", -1.46, -0.96, -2.3], ["O", 0.28, 2.0, -2.27], ["O", -3.02, 0.04, 0.5], ["O", -1.28, 2.79, 0.57], ["O", -1.38, -2.79, 0.5], ["O", 1.95, -0.94, -2.33], ["Zn", -2.95, 0.02, -1.49], ["O", 1.88, -2.75, 0.49], ["Zn", -1.28, 2.79, -1.42], ["Zn", -1.37, -2.72, -1.48], ["O", 1.88, 2.91, 0.45]]}}}, "notes": {"on all the methods": ["Charges from +1 to −1 were calculated, in a supercell of 72 atoms whose images lie 9.7 Å apart. There, at one mean-value k-point, away from Γ, VASP relaxed 54 defect structures with PBEsol, and then, with r²SCAN, the best at each charge that the defect held. A relaxation stops, often at its first step in the second functional, once it is predicted to gain under 4 meV more in the first or 8 meV in the second (16 after its first step), and that gain is counted. One that runs out of steps may have up to 50 meV left. The size correction (after Kumagai and Oba) uses a static permittivity of 8.8 to 9.7 by axis. Of the structures in PBEsol, 36 began from random places, at charges of +1, 0 and −1, and 13 of these came to no usable end. Where PBEsol left other forms near the best there, the lowest few were relaxed in r²SCAN too. Last, two in PBEsol began from the best structure of a nearby charge. That stage, with its finds carried to nearby charges, lowered the first supercell's own state by 0.37 eV at +1, 0.40 eV at 0 and 0.42 eV at −1. After all that, two more structures were supplied, since other runs of ours suggested a lower state or a further stable charge. At +1 and −1 there were two that we had reached by relaxations, at this charge or others, from a starting structure with the guest in a host atom's place and that atom beside it. Each was relaxed in r²SCAN in the first supercell and, if it was sound there, in the larger one, which decides. That lowered r²SCAN's own state by 0.22 eV at +1 and 0.14 eV at −1. Each form that we had reached so was also tried in PBEsol at any nearby charge where it seemed promising, and only the best were supplied.", "But for what was supplied, only its likeliest places and some random ones were calculated, so a lower one may have been missed.", "A guest that takes a host atom's site, and leaves that atom between the others, can count as this defect too, but the search often misses such forms. The values aren't compared with those of the two as separate defects, which may cost less.", "Only the nearest neighbours are listed, so longer bonds may be left out.", "Every value leaves out spin–orbit coupling, which in r²SCAN narrows the host's gap by 0.02 eV (2%).", "The host was relaxed with its symmetry kept. On a coarser k-mesh that both codes took, VASP's gap with the supercell's PAW files differs from our DFT code's in HSE06 by −0.058 eV (−2.3%), and in DD-RSH-CAM by −0.083 eV (−2.1%). The conduction-band bottom is set by our DFT code's gap, so depths below it from VASP's cells would change by as much against VASP's own.", "DD-RSH-CAM's share of exact exchange comes from the electronic permittivity in r²SCAN, and wasn't made self-consistent. Fitted to the screening in the random-phase approximation on r²SCAN's bands, its inverse range is 1.40 Å⁻¹.", "The search can still miss a lower structure. In 91 settled defects of a random sample, twelve further random starting structures at each charge that they held lowered the least energy at some Fermi level by over 0.1 eV in 11, in r²SCAN's first supercell. The median of those falls was 0.4 eV (17% of the gap), and the largest 1.9 eV. Counting unstable charges too, 27 of 424 states fell by over 0.1 eV. This record's values include no such further random structures.", "At a charge of +1, 0 and −1, the stage with random starts replaced the search's earlier state, for a gain of under 0.5 eV. That earlier state didn't go on to any larger supercell or hybrid, where it could be the lower. ", "To scale any error here, 0.1 eV is 3.9% of this crystal's gap in HSE06. The tests and other runs of ours that the methods' notes cite mostly used earlier builds of the programs."], "on r²SCAN": ["Aligned by the mean electrostatic potential, HSE06's valence-band top lies 0.92 eV below r²SCAN's, and its conduction-band bottom 0.40 eV above r²SCAN's, whose gap is 1.23 eV with the supercell's settings. Unless it is said below, a deep level stays put while those edges move, so its depth changes by that edge's shift.", "With r²SCAN, VASP also relaxed the states that are stable or nearly so in a larger supercell, of 140 atoms whose images lie 12.4 Å apart, and corrected them likewise. That changed their energies by −0.09 eV at +1, +0.01 eV at 0 and +0.10 eV at −1. The results include those changes, while the structures and the relaxation that follows a capture are the first cell's. Any other charge takes the change of the nearest one that was repeated. Counting from the valence-band top, the first cell alone gave (+1/−1) at 1.85 eV.", "The level (+1/−1) takes more than one electron at once, but there the charge 0 lies 0.10 eV higher, so near that a negative U isn't shown.", "At a charge of −1, it has 4 Zn at 2.30 to 2.47 Å and 1 O at 2.76 Å, and one O atom has moved 2.2 Å away from it. At a charge of +1, it has 4 Zn at 2.32 to 2.45 Å, and one O atom has moved 3.0 Å away from it, and two O have formed a bond of 1.47 Å.", "From its element at 0 K, whatever else that would form, it costs 1.20 eV less.", "At a charge of −1 the defect can capture a hole from the valence-band top, which frees 1.86 eV. Its luminescence isn't settled, since with the atoms held the charge of 0 didn't stay on the defect, so these numbers are only for information. The atoms then rearrange, by 9.8 amu^½ Å in mass-weighted distance, and give 0.59 eV to phonons, so the emission peaks at 1.27 eV. Of that relaxation, 0.16 eV is the correction for the cell's size, mostly for the ions' polarisation beyond it. The motion and its forces are only those within the cell. An atom moves by 1.5 Å or more, even to the nearest copy of the final structure. Any error in HSE06's gap passes into these energies. So this capture's relaxation may include a step from one well to another, which one pair of parabolas doesn't describe, and no phonon energy, Huang–Rhys factor, barrier or width is given. This capture is at the level (0/−1), 1.86 eV above the valence-band top and 0.69 eV below the conduction-band bottom. That isn't among the levels above, since the state at a charge of 0 misses being stable by 0.10 eV where it comes nearest. In that state, with one unpaired electron and 66% of the atoms' spin on one O and one Cl, it has 1 O at 2.20 Å and 3 Zn at 2.22 to 2.50 Å, and one O atom has moved 1.2 Å away from it.", "Cl₂ is taken as no richer than at 1000 K and 1 bar, and all else is at 0 K.", "HSE06 often makes so wide a gap too narrow, by a few tenths of an eV or, in the widest, by over 2 eV, so levels may lie further from one edge or both than is given, and one just inside the true gap may be missed. The edges' error also passes into the formation energies of charged states, and of those with a shallow or localised carrier.", "The chemical potentials rest on energies at 0 K in r²SCAN, by our DFT code, of the elements, the host and any competing phases, each relaxed within its symmetry and searched for lower magnetic states in small cells. Those phases were picked from lists of known and predicted crystals by earlier calculations and learned potentials' estimates, so one may have been missed. Unmeasured cells that seem to be only the host with a little of the guest weren't counted.", "Between the charges +1 and −1 this Cl's Bader charge changes by only 0.03 e, so the carriers that make that difference probably lie mostly on the host's atoms.", "At a charge of +1 and −1 it has in effect taken one O's site in the first supercell, so the atom without a site is the host's."], "on HSE06": ["Our DFT code then relaxed the perfect cell and five of the defect's structures in HSE06, on the same lattice. The perfect cell's atoms moved by up to 0.01 Å, which gained 0.00 eV, and the defect's structures were given the same moves beforehand. The valence-band top and the gap of 2.54 eV are HSE06's by our DFT code for the crystal's own cell, whose atoms were relaxed likewise, but on a k-mesh and with its symmetry kept. That hardly changed the gap.", "At each structure's end our DFT code searched for a lower electronic state, with the net spin free. The atoms were held in that search, so it can miss a state that is lower only once they have moved. For the states that count it found none more than 0.03 eV lower.", "Last, this hybrid relaxed the defect straight from each supplied structure. At +1 and −1 that gave the state that counts, whose gain on relaxing is from there.", "With r²SCAN, VASP also relaxed the states that are stable or nearly so in a larger supercell, of 140 atoms whose images lie 12.4 Å apart, and corrected them likewise. That changed their energies by −0.09 eV at +1, +0.01 eV at 0 and +0.10 eV at −1. HSE06 wasn't run in that cell, and its energies at those charges are given the same changes. Any other charge takes the change of the nearest one that was repeated.", "As the Fermi level rises through the gap, the defect's charge goes from +1 to −1. (+1/−1) lies 2.14 eV above the valence-band top and 0.41 eV below the conduction-band bottom. It takes more than one electron at once (negative U), and there the charge 0 lies 0.36 eV higher.", "Counting from the valence-band top, the study from r²SCAN's energies, in the same gap, has (+1/−1) at 1.95 eV.", "At a charge of −1, it has 4 Zn at 2.30 to 2.46 Å and 1 O at 2.74 Å, and one O atom has moved 2.2 Å away from it. At a charge of +1, it has 4 Zn at 2.33 to 2.45 Å, and one O atom has moved 3.0 Å away from it, and two O have formed a bond of 1.43 Å.", "The defect's own relaxation in HSE06 gained 0.06 eV at +1, 0.04 eV at 0 and 0.02 eV at −1.", "The following capture's numbers are only for information, and aren't settled, since one of its two states isn't counted as stable. At a charge of −1 the defect can capture a hole from the valence-band top, which frees 1.78 eV. The atoms then rearrange, by 9.6 amu^½ Å in mass-weighted distance, and give 0.96 eV to phonons, so the emission peaks at 0.81 eV. Of that relaxation, 0.17 eV is the correction for the cell's size, mostly for the ions' polarisation beyond it. The motion and its forces are only those within the cell. An atom moves by 1.5 Å or more, even to the nearest copy of the final structure. Any error in HSE06's gap passes into these energies. So this capture's relaxation may include a step from one well to another, which one pair of parabolas doesn't describe, and no phonon energy, Huang–Rhys factor, barrier or width is given. This capture is at the level (0/−1), 1.78 eV above the valence-band top and 0.77 eV below the conduction-band bottom. That isn't among the levels above, since the state at a charge of 0 misses being stable by 0.36 eV where it comes nearest. In that state, with one unpaired electron and 75% of the atoms' spin on one O and one Cl, it has 1 O at 2.15 Å and 3 Zn at 2.21 to 2.50 Å, and one O atom has moved 1.2 Å away from it.", "HSE06 often makes so wide a gap too narrow, by a few tenths of an eV or, in the widest, by over 2 eV, so levels may lie further from one edge or both than is given, and one just inside the true gap may be missed.", "The search didn't go past a charge of +1, at which two O are bonded to each other. Such a state can often take a further hole, so a higher charge may be stable.", "At a charge of +1 and −1 it has in effect taken one O's site in the first supercell, so the atom without a site is the host's."], "on DD-RSH-CAM": ["Our DFT code then relaxed the perfect cell and five of the defect's structures in DD-RSH-CAM, on the same lattice. The perfect cell's atoms moved by up to 0.01 Å, which gained 0.01 eV, and the defect's structures were given the same moves beforehand. The valence-band top and the gap of 3.94 eV are DD-RSH-CAM's by our DFT code for the crystal's own cell, whose atoms were relaxed likewise, but on a k-mesh and with its symmetry kept. That hardly changed the gap. DD-RSH-CAM's share of exact exchange falls from 100% at short range to 23% at long range, which is the inverse of the crystal's electronic permittivity, and is half way between at 0.3 Å.", "At each structure's end our DFT code searched for a lower electronic state, with the net spin free. The atoms were held in that search, so it can miss a state that is lower only once they have moved. For the states that count it found none more than 0.03 eV lower.", "Last, this hybrid relaxed the defect straight from each supplied structure. At +1 that gave the state that counts, whose gain on relaxing is from there. At −1 that gave no clearly lower state that is counted.", "With r²SCAN, VASP also relaxed the states that are stable or nearly so in a larger supercell, of 140 atoms whose images lie 12.4 Å apart, and corrected them likewise. That changed their energies by −0.09 eV at +1, +0.01 eV at 0 and +0.10 eV at −1. DD-RSH-CAM wasn't run in that cell, and its energies at those charges are given the same changes. Any other charge takes the change of the nearest one that was repeated.", "As the Fermi level rises through the gap, the defect's charge goes from +1 to −1. (+1/−1) lies 3.28 eV above the valence-band top and 0.66 eV below the conduction-band bottom. It takes more than one electron at once (negative U), and there the charge 0 lies 0.30 eV higher.", "Counting from the valence-band top, the study from r²SCAN's energies, in HSE06's gap of 2.5 eV, has (+1/−1) at 1.95 eV. That puts (+1/−1) 0.59 eV below HSE06's conduction-band bottom.", "At a charge of −1, it has 5 Zn at 2.18 to 2.62 Å and 1 O at 2.49 Å, and one O atom has moved 1.3 Å away from it. At a charge of +1, it has 4 Zn at 2.34 to 2.47 Å, and one O atom has moved 3.0 Å away from it, and two O have formed a bond of 1.41 Å.", "The defect's own relaxation in DD-RSH-CAM gained 0.11 eV at +1, 0.11 eV at 0 and 0.04 eV at −1.", "The following capture's numbers are only for information, and aren't settled, since one of its two states isn't counted as stable. At a charge of −1 the defect can capture a hole from the valence-band top, which frees 2.98 eV. The atoms then move, by 3.4 amu^½ Å in mass-weighted distance, and give 1.26 eV to phonons, so the emission peaks at 1.72 eV. Of that relaxation, 0.22 eV is the correction for the cell's size, mostly for the ions' polarisation beyond it. The motion and its forces are only those within the cell. By the forces that set off that motion, the phonons' mean energy is 44 meV, and so the Huang–Rhys factor is 29. That makes the band 0.55 eV wide at half its height in the cold, and 0.67 eV at 300 K. The two states' parabolas cross 0.59 eV up, which is the classical barrier to capture without light. Any error in DD-RSH-CAM's gap passes into these energies. This capture is at the level (0/−1), 2.98 eV above the valence-band top and 0.96 eV below the conduction-band bottom. That isn't among the levels above, since the state at a charge of 0 misses being stable by 0.30 eV where it comes nearest. In that state, with one unpaired electron and 60% of the atoms' spin on one O, it has 1 O at 2.15 Å and 3 Zn at 2.23 to 2.46 Å, and one O atom has moved 1.2 Å away from it.", "In our tests on oxides of Zn, Cd or main-group metals, DD-RSH-CAM's gap was usually wider than the measured one, in nine of them by 0.7 eV on average. So this gap may be too wide, and levels may lie nearer one edge or both than is given.", "The search didn't go past a charge of +1, at which two O are bonded to each other. Such a state can often take a further hole, so a higher charge may be stable.", "At a charge of +1 it has in effect taken one O's site in the first supercell, so the atom without a site is the host's."]}, "run_times": ["HSE06 single point, with a search for lower states, in our DFT code (72 atoms): 217 s on 8 vCPUs (AMD EPYC).", "HSE06 relaxation, with a search for lower states, in our DFT code (72 atoms): 137 s on 8 vCPUs (AMD EPYC).", "HSE06 band edges of the host in our DFT code (4 atoms): 7 s on 16 vCPUs (AMD EPYC).", "HSE06 relaxation of the host's own cell in our DFT code (4 atoms): 24 s on 8 vCPUs (Intel Xeon).", "HSE06 band edges of the host in our DFT code (4 atoms): 31 s on 8 vCPUs (Intel Xeon).", "HSE06 relaxation, with a search for lower states, in our DFT code, 5 runs (73 atoms): 14 to 25 s each on one H100.", "HSE06 relaxation, with a search for lower states, in our DFT code (73 atoms): 14 s on one H200.", "DD-RSH-CAM single point, with a search for lower states, in our DFT code (72 atoms): 311 s on 8 vCPUs (AMD EPYC).", "DD-RSH-CAM relaxation, with a search for lower states, in our DFT code, 2 runs (72 to 73 atoms): 222 to 1,241 s each on 8 vCPUs (AMD EPYC, Intel Xeon).", "DD-RSH-CAM band edges of the host in our DFT code (4 atoms): 9 s on 16 vCPUs (AMD EPYC).", "DD-RSH-CAM relaxation of the host's own cell in our DFT code (4 atoms): 46 s on 8 vCPUs (Intel Xeon).", "DD-RSH-CAM band edges of the host in our DFT code (4 atoms): 44 s on 8 vCPUs (Intel Xeon).", "DD-RSH-CAM relaxation, with a search for lower states, in our DFT code, 4 runs (73 atoms): 21 to 27 s each on one H100.", "DD-RSH-CAM relaxation, with a search for lower states, in our DFT code (73 atoms): 28 s on one H200.", "HSE06 single point, with a search for lower states, in our DFT code (73 atoms): 16 s on one H100.", "DD-RSH-CAM single point, with a search for lower states, in our DFT code (73 atoms): 25 s on one H100.", "HSE06 single point of a reference in our DFT code (2 atoms): 6 s on 8 vCPUs (AMD EPYC).", "r²SCAN single point, with a search for lower states, in our DFT code, 3 runs (72 to 73 atoms): 30 to 61 s each on 8 vCPUs (AMD EPYC, AMD EPYC 9755).", "r²SCAN single point of a reference in our DFT code (2 atoms): 4 s on 8 vCPUs (AMD EPYC)."]}